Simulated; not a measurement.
{"formula": "PbPaBr6", "space_group": "R-3", "property": "refractive index and optical absorption", "method": {"name": "r²SCAN+rVV10 by independent particles, moved to HSE06's gap, without excitons, local fields, phonons or spin–orbit coupling", "program": "dft", "known_error": "We have no test on magnets, and in our tests on 54 other crystals with direct gaps over 1.2 eV, it missed the refractive index measured below the gap by 3% on average."}, "notes": ["Spin–orbit coupling, which is left out, splits a partly filled f shell, and may change the gap and this spectrum markedly.", "The onsets share the error of HSE06's gap. We have no test on such magnets, and in our tests on four magnetic dioxides of actinides HSE06 missed the measured gap by 0.3 eV on average.", "Coordinates of k are in the reciprocal axes of the conventional cell.", "The remaining notes are on the crystal's structure and ground state.", "Few compounds of Pa have been made, so a missing competing phase is likelier than usual.", "A partly filled 5f shell has several states in r²SCAN, and a calculation can end in one that is up to 0.1 eV per atom above the lowest, with another gap and another ranking of the magnetic orders.", "r²SCAN puts the filled 5f levels of protactinium too high and the empty ones too low, so the real gap may be much wider than r²SCAN's, as it was by 1.5 to 2 eV in our tests of three dioxides.", "The ground state's two gaps alone don't show whether spin–orbit coupling has inverted the bands.", "With spin–orbit coupling a gap in r²SCAN+rVV10 is usually too narrow, unless the bands are inverted, so it needn't be nearer the real one than the gap without.", "r²SCAN+rVV10 can choose the wrong magnetic order, or give one to a crystal that really has none."], "caution": "Some of these results are doubtful; see the notes after them.", "structure": {"cell": {"a": 7.028, "c": 19.637}, "sites": [["Pb", "3a", 0, 0, 0], ["Pa", "3b", 0, 0, 0.5], ["Br", "18f", 0.0273, 0.341, 0.4187]], "relaxed_in": "r²SCAN+rVV10", "starting_structure": "a calculated one from the Alexandria database"}, "values": {"refractive_index_at_long_wavelengths": 1.94, "electronic_permittivity": 3.78, "refractive_index_at_589_nm": 1.99, "birefringence_at_long_wavelengths": 0.005, "birefringence_at_589_nm": 0.003, "abbe_number": 28, "onset_of_direct_absorption_at_1_per_μm_eV": 4.62, "onset_above_band_gap_eV": 1.55, "onset_of_direct_absorption_at_10_per_μm_eV": 5.22, "direct_absorption_at_589_nm_per_μm": 0, "efficiency_of_an_ideal_solar_cell_0.5_μm_thick_by_direct_absorption_percent": 0.6}, "ground_state": {"method": "r²SCAN+rVV10", "program": "dft", "energy_above_hull_meV_per_atom": 21, "magnetic_order": "ferromagnetic", "kind_of_order_is_decided_in_this_method": false}, "notes_on_the_results": {"notes": ["Every transition is moved up by 1.98 eV, which makes the least direct gap 3.07 eV, as in HSE06. That is also its band gap.", "The transition across r²SCAN+rVV10's least direct gap, at the zone-boundary point k = (0, 0.5, 1), is forbidden or nearly so: its Kane energy 2|p|²/m is under 0.01 eV. No transition at that point up to 3.0 eV higher has a mean Kane energy of 1 eV.", "Direct absorption that is under 1 per μm, but can still matter in a thick piece, begins at the least direct gap of 3.07 eV.", "Some polarisation reaches 1 per μm at 4.21 eV, and at 4.72 eV all of them do, a spread of 0.51 eV. By axis, it is first reached at 4.72 eV across c and 4.21 eV along c. In between, the strongest absorption falls back to 0.93 per μm, at 4.50 eV.", "Up to 10 eV, the mean ε₂, smoothed by 0.1 eV, has a peak of 6.8 at 7.3 eV.", "Sunlight (AM1.5G) offers 1.5 mA/cm² above the band gap of 3.07 eV, of which a film 500 nm thick on a mirror, with no reflection at its front, absorbs 0.2. With only the radiative loss of a perfect absorber with that gap, a film's efficiency would be 0.6%. That is as uncertain as the absorption near the edge.", "The shift exceeds the gap that it corrects, so the strength of the absorption near the edge is uncertain. Where that absorption is strong, the index is uncertain too, even at long wavelengths. In a magnet one shift for all transitions is crude, and those within an ion's own shell, which colour many such crystals, are missing. With Pb and Pa, spin–orbit coupling could lower the edge by anything from almost nothing to about 1.2 eV, and no value from this spectrum is corrected for that. If p, d or f levels of Pb and Pa form a band edge, spin–orbit coupling mixes them, which can brighten a weak or forbidden transition, though not one that parity forbids, and can shrink the spread between polarisations. r²SCAN+rVV10 misplaces the f levels of Pa, so the transitions from or to them are unreliable.", "The remaining notes are on the crystal's structure and ground state.", "The ground state's moments on protactinium are the spins alone, without the orbital moments that spin–orbit coupling brings. The real moments on protactinium, and their order, may be quite different, or they may vanish.", "The magnetic order is undecided, since the lowest states are too close to rank with confidence. The spins lie 7.0 Å or more apart and hardly couple, so they would be paramagnetic at all but the lowest temperatures.", "The gap depends on the order: in r²SCAN+rVV10 and on the same k-points, another state, with opposed spins and no net moment, has a gap that is 0.10 eV wider."]}, "run_times": {"this_property": ["HSE06 single point with band energies, 2 runs (8 atoms, 3×3×3 k-mesh, bands at 3 k-points, spin-polarised): 2.5 to 2.9 min each on 16 vCPUs (Intel Xeon).", "PBEsol+U single point, 2 runs (8 atoms, 2×2×2 k-mesh, spin-polarised): 8 to 17 s each on 4 vCPUs (Intel Xeon).", "PBEsol+U search for the lowest filling of the orbitals (8 atoms, 2×2×2 k-mesh, spin-polarised, light settings): 10 s on 4 vCPUs (Intel Xeon).", "r²SCAN+rVV10 single point with independent-particle optics, 2 runs (8 atoms, 162 k-points, spin-polarised): 43 s (1 k-point for the optics, 26 empty bands) and 4.2 min (61 empty bands, k·p interpolation between the k-points) on 16 vCPUs (Intel Xeon).", "Together these used 2.8 vCPU-hours."]}}